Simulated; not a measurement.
{"series": "Crystals in I4/mcm with 2 B and 4 X in the primitive cell: Hall coefficients", "what_changes": "the element X, and at times its site or the structure's type", "about": "These values are gathered from the members' own records, and the series may have further members that aren't given here. A pair of members is compared in the methods that have both. The methods disagree on it if two put it in opposite orders, each by more than any stated margin, and it's otherwise too close to tell if one is within that margin. Signs are counted likewise. A percentage is null where the mean size is within the margin. Agreement between methods doesn't show that they're right.", "quantities": [{"quantity": "the mean weak-field Hall coefficient at 295 K, for equal mean free paths, in 1e-10 m³/C", "methods_and_checks": ["Plane-wave PAW DFT, on perfect crystals at zero pressure, some of which may really be disordered, or stable only at another pressure or temperature. The main method is r²SCAN. Every method takes the main one's 0 K lattice. The transport is semiclassical, and the scattering isn't calculated: all states are assumed to have equal paths. The mean is a third of the Hall tensor's trace, and is negative for electrons. Our Hall coefficients missed their lab check, which was fixed beforehand for equal paths. In 15 nonmagnetic compounds at room temperature, two of them silicides and none an aluminide, the main method's differed from the measured ones by a median 59%, with one sign wrong, and 5 of 14 elements' signs were wrong too. For equal times the compounds' differed by 57%, with no sign wrong. With the phonons' own scattering they differed by 39%, with no sign wrong, in the 14 that gave a value. Most of the measurements are of films or were read off figures, and three doubtful ones were left out. Other studies of three of our worst misses, which we looked for only afterwards, differ from those used by up to tenfold and lie nearer to ours, so these figures may overstate our errors up to twofold."], "members": [{"member": "Cr2B (I4/mcm)", "note": "In HSE06 the program warned of a possible lower state, with a gap or unpaired spins, though true metals can get that warning too. None was searched for. Its lattice has imaginary harmonic phonons at 295 K in r²SCAN, of up to 7.4i meV. Whether the real crystal keeps this structure wasn't calculated. For a field along at least one axis, the Hall coefficient's sign depends on the scattering. In r²SCAN its ρλ differs 2.3-fold between directions, so a polycrystal's Hall coefficient can lie far from this mean.", "r²SCAN": -1.5, "PBEsol": -0.797, "LAK": -2.27, "HSE06": -3.48}, {"member": "Ni2B (I4/mcm)", "note": "In HSE06 the program warned of a possible lower state, with a gap or unpaired spins, though true metals can get that warning too. None was searched for.", "r²SCAN": 0.441, "PBEsol": 0.419, "LAK": 0.458, "HSE06": 0.301}, {"member": "Mo2B (I4/mcm)", "note": "In HSE06 the program warned of a possible lower state, with a gap or unpaired spins, though true metals can get that warning too. None was searched for. Its lattice has imaginary harmonic phonons at 295 K in r²SCAN, of up to 19i meV. Whether the real crystal keeps this structure wasn't calculated. In r²SCAN the program warned that its phonons hadn't converged with their meshes.", "r²SCAN": -1.16, "PBEsol": -0.895, "LAK": -1.76, "HSE06": -2.01, "r²SCAN with spin–orbit coupling": -1.17}, {"member": "Ta2B (I4/mcm)", "note": "In HSE06 the program warned of a possible lower state, with a gap or unpaired spins, though true metals can get that warning too. None was searched for. Its lattice has imaginary harmonic phonons at 295 K in r²SCAN, of up to 19i meV. Whether the real crystal keeps this structure wasn't calculated. In r²SCAN its ρλ differs 2.3-fold between directions, so a polycrystal's Hall coefficient can lie far from this mean.", "r²SCAN": -0.823, "PBEsol": -1.11, "LAK": -0.376, "HSE06": -0.628, "r²SCAN with spin–orbit coupling": -1.08}, {"member": "W2B (I4/mcm)", "note": "In HSE06 the program warned of a possible lower state, with a gap or unpaired spins, though true metals can get that warning too. None was searched for. Its lattice has imaginary harmonic phonons at 295 K in r²SCAN, of up to 11i meV. Whether the real crystal keeps this structure wasn't calculated.", "r²SCAN": -1.6, "PBEsol": -1.16, "LAK": -1.98, "HSE06": -2.03, "r²SCAN with spin–orbit coupling": -1.85}], "agreement": {"margin": 0.05, "all methods": {"on_each_member's_sign": {"agree": 5, "disagree": 0}, "on_each_pair's_order": {"agree": 4, "disagree": 4, "too_close_to_tell": 2}}, "PBEsol against r²SCAN": {"on_each_member's_sign": {"agree": 5, "disagree": 0}, "on_each_pair's_order": {"agree": 6, "disagree": 3, "too_close_to_tell": 1}, "mean_difference": 0.22, "mean_absolute_difference_as_percent_of_the_mean_size": 31.1, "mean_absolute_difference_in_changes_between_members_as_percent_of_their_mean_size": 51.3}, "LAK against r²SCAN": {"on_each_member's_sign": {"agree": 5, "disagree": 0}, "on_each_pair's_order": {"agree": 9, "disagree": 1}, "mean_difference": -0.257, "mean_absolute_difference_as_percent_of_the_mean_size": 40.1, "mean_absolute_difference_in_changes_between_members_as_percent_of_their_mean_size": 64.1}, "HSE06 against r²SCAN": {"on_each_member's_sign": {"agree": 5, "disagree": 0}, "on_each_pair's_order": {"agree": 8, "disagree": 1, "too_close_to_tell": 1}, "mean_difference": -0.641, "mean_absolute_difference_as_percent_of_the_mean_size": 65.1, "mean_absolute_difference_in_changes_between_members_as_percent_of_their_mean_size": 106.3}, "r²SCAN with spin–orbit coupling against r²SCAN": {"on_each_member's_sign": {"agree": 3, "disagree": 0}, "on_each_pair's_order": {"agree": 3, "disagree": 0}, "mean_difference": -0.172, "mean_absolute_difference_as_percent_of_the_mean_size": 14.4, "mean_absolute_difference_in_changes_between_members_as_percent_of_their_mean_size": 31.8}}}, {"quantity": "the mean weak-field Hall coefficient at 295 K, for equal relaxation times, in 1e-10 m³/C", "methods_and_checks": ["Plane-wave PAW DFT, on perfect crystals at zero pressure, some of which may really be disordered, or stable only at another pressure or temperature. The main method is r²SCAN. Every method takes the main one's 0 K lattice. The transport is semiclassical, and the scattering isn't calculated: all states are assumed to have equal times. The mean is a third of the Hall tensor's trace, and is negative for electrons. Our Hall coefficients missed their lab check, which was fixed beforehand for equal paths. In 15 nonmagnetic compounds at room temperature, two of them silicides and none an aluminide, the main method's differed from the measured ones by a median 59%, with one sign wrong, and 5 of 14 elements' signs were wrong too. For equal times the compounds' differed by 57%, with no sign wrong. With the phonons' own scattering they differed by 39%, with no sign wrong, in the 14 that gave a value. Most of the measurements are of films or were read off figures, and three doubtful ones were left out. Other studies of three of our worst misses, which we looked for only afterwards, differ from those used by up to tenfold and lie nearer to ours, so these figures may overstate our errors up to twofold."], "members": [{"member": "Cr2B (I4/mcm)", "note": "In HSE06 the program warned of a possible lower state, with a gap or unpaired spins, though true metals can get that warning too. None was searched for. Its lattice has imaginary harmonic phonons at 295 K in r²SCAN, of up to 7.4i meV. Whether the real crystal keeps this structure wasn't calculated. For a field along at least one axis, the Hall coefficient's sign depends on the scattering. In r²SCAN its ρλ differs 2.3-fold between directions, so a polycrystal's Hall coefficient can lie far from this mean.", "r²SCAN": -2.58, "PBEsol": -1.91, "LAK": -3.26, "HSE06": -3.92}, {"member": "Ni2B (I4/mcm)", "note": "In HSE06 the program warned of a possible lower state, with a gap or unpaired spins, though true metals can get that warning too. None was searched for.", "r²SCAN": 0.597, "PBEsol": 0.585, "LAK": 0.65, "HSE06": 0.266}, {"member": "Mo2B (I4/mcm)", "note": "In HSE06 the program warned of a possible lower state, with a gap or unpaired spins, though true metals can get that warning too. None was searched for. Its lattice has imaginary harmonic phonons at 295 K in r²SCAN, of up to 19i meV. Whether the real crystal keeps this structure wasn't calculated. In r²SCAN the program warned that its phonons hadn't converged with their meshes.", "r²SCAN": -1.83, "PBEsol": -1.53, "LAK": -2.45, "HSE06": -2.66, "r²SCAN with spin–orbit coupling": -1.96}, {"member": "Ta2B (I4/mcm)", "note": "In HSE06 the program warned of a possible lower state, with a gap or unpaired spins, though true metals can get that warning too. None was searched for. Its lattice has imaginary harmonic phonons at 295 K in r²SCAN, of up to 19i meV. Whether the real crystal keeps this structure wasn't calculated. In r²SCAN its ρλ differs 2.3-fold between directions, so a polycrystal's Hall coefficient can lie far from this mean.", "r²SCAN": -0.5, "PBEsol": -0.745, "LAK": -0.092, "HSE06": -0.36, "r²SCAN with spin–orbit coupling": 0.536}, {"member": "W2B (I4/mcm)", "note": "In HSE06 the program warned of a possible lower state, with a gap or unpaired spins, though true metals can get that warning too. None was searched for. Its lattice has imaginary harmonic phonons at 295 K in r²SCAN, of up to 11i meV. Whether the real crystal keeps this structure wasn't calculated.", "r²SCAN": -2.72, "PBEsol": -2.25, "LAK": -3.13, "HSE06": -3.13, "r²SCAN with spin–orbit coupling": -3.24}], "agreement": {"margin": 0.05, "all methods": {"on_each_member's_sign": {"agree": 4, "disagree": 1}, "on_each_pair's_order": {"agree": 9, "disagree": 1}}, "PBEsol against r²SCAN": {"on_each_member's_sign": {"agree": 5, "disagree": 0}, "on_each_pair's_order": {"agree": 10, "disagree": 0}, "mean_difference": 0.237, "mean_absolute_difference_as_percent_of_the_mean_size": 20.6, "mean_absolute_difference_in_changes_between_members_as_percent_of_their_mean_size": 26.5}, "LAK against r²SCAN": {"on_each_member's_sign": {"agree": 5, "disagree": 0}, "on_each_pair's_order": {"agree": 9, "disagree": 1}, "mean_difference": -0.25, "mean_absolute_difference_as_percent_of_the_mean_size": 26.4, "mean_absolute_difference_in_changes_between_members_as_percent_of_their_mean_size": 32.7}, "HSE06 against r²SCAN": {"on_each_member's_sign": {"agree": 5, "disagree": 0}, "on_each_pair's_order": {"agree": 9, "disagree": 1}, "mean_difference": -0.554, "mean_absolute_difference_as_percent_of_the_mean_size": 37.1, "mean_absolute_difference_in_changes_between_members_as_percent_of_their_mean_size": 39.7}, "r²SCAN with spin–orbit coupling against r²SCAN": {"on_each_member's_sign": {"agree": 2, "disagree": 1}, "on_each_pair's_order": {"agree": 3, "disagree": 0}, "mean_difference": 0.129, "mean_absolute_difference_as_percent_of_the_mean_size": 33.4, "mean_absolute_difference_in_changes_between_members_as_percent_of_their_mean_size": 70.1}}}, {"quantity": "the transverse magnetoresistance at 295 K, in 10 T and for a path of 10 nm, in %", "methods_and_checks": ["Plane-wave PAW DFT, on perfect crystals at zero pressure, some of which may really be disordered, or stable only at another pressure or temperature. The main method is r²SCAN. Every method takes the main one's 0 K lattice. The transport is semiclassical, and the scattering isn't calculated: all states are assumed to have equal paths. It's a mean over three axes at right angles, and has no lab check."], "members": [{"member": "Cr2B (I4/mcm)", "note": "In HSE06 the program warned of a possible lower state, with a gap or unpaired spins, though true metals can get that warning too. None was searched for. Its lattice has imaginary harmonic phonons at 295 K in r²SCAN, of up to 7.4i meV. Whether the real crystal keeps this structure wasn't calculated.", "r²SCAN": 1.9, "PBEsol": 1.7, "LAK": 1.9, "HSE06": 2.0}, {"member": "Ni2B (I4/mcm)", "note": "In HSE06 the program warned of a possible lower state, with a gap or unpaired spins, though true metals can get that warning too. None was searched for.", "r²SCAN": 0.61, "PBEsol": 0.63, "LAK": 0.6, "HSE06": 0.59}, {"member": "Mo2B (I4/mcm)", "note": "In HSE06 the program warned of a possible lower state, with a gap or unpaired spins, though true metals can get that warning too. None was searched for. Its lattice has imaginary harmonic phonons at 295 K in r²SCAN, of up to 19i meV. Whether the real crystal keeps this structure wasn't calculated. In r²SCAN the program warned that its phonons hadn't converged with their meshes.", "r²SCAN": 2.0, "PBEsol": 1.9, "LAK": 2.2, "HSE06": 2.0, "r²SCAN with spin–orbit coupling": 1.6}, {"member": "Ta2B (I4/mcm)", "note": "In HSE06 the program warned of a possible lower state, with a gap or unpaired spins, though true metals can get that warning too. None was searched for. Its lattice has imaginary harmonic phonons at 295 K in r²SCAN, of up to 19i meV. Whether the real crystal keeps this structure wasn't calculated.", "r²SCAN": 1.1, "PBEsol": 1.1, "LAK": 1.2, "HSE06": 1.1, "r²SCAN with spin–orbit coupling": 0.85}, {"member": "W2B (I4/mcm)", "note": "In HSE06 the program warned of a possible lower state, with a gap or unpaired spins, though true metals can get that warning too. None was searched for. Its lattice has imaginary harmonic phonons at 295 K in r²SCAN, of up to 11i meV. Whether the real crystal keeps this structure wasn't calculated.", "r²SCAN": 1.9, "PBEsol": 2.1, "LAK": 1.7, "HSE06": 1.6, "r²SCAN with spin–orbit coupling": 1.1}], "agreement": {"margin": 0.01, "all methods": {"on_each_member's_sign": {"agree": 5, "disagree": 0}, "on_each_pair's_order": {"agree": 7, "disagree": 2, "too_close_to_tell": 1}}, "PBEsol against r²SCAN": {"on_each_member's_sign": {"agree": 5, "disagree": 0}, "on_each_pair's_order": {"agree": 8, "disagree": 1, "too_close_to_tell": 1}, "mean_difference": -0.016, "mean_absolute_difference_as_percent_of_the_mean_size": 6.9, "mean_absolute_difference_in_changes_between_members_as_percent_of_their_mean_size": 25.7}, "LAK against r²SCAN": {"on_each_member's_sign": {"agree": 5, "disagree": 0}, "on_each_pair's_order": {"agree": 9, "disagree": 0, "too_close_to_tell": 1}, "mean_difference": 0.018, "mean_absolute_difference_as_percent_of_the_mean_size": 6.8, "mean_absolute_difference_in_changes_between_members_as_percent_of_their_mean_size": 25.4}, "HSE06 against r²SCAN": {"on_each_member's_sign": {"agree": 5, "disagree": 0}, "on_each_pair's_order": {"agree": 8, "disagree": 0, "too_close_to_tell": 2}, "mean_difference": -0.044, "mean_absolute_difference_as_percent_of_the_mean_size": 5.6, "mean_absolute_difference_in_changes_between_members_as_percent_of_their_mean_size": 22.9}, "r²SCAN with spin–orbit coupling against r²SCAN": {"on_each_member's_sign": {"agree": 3, "disagree": 0}, "on_each_pair's_order": {"agree": 3, "disagree": 0}, "mean_difference": -0.483, "mean_absolute_difference_as_percent_of_the_mean_size": 29.0, "mean_absolute_difference_in_changes_between_members_as_percent_of_their_mean_size": 61.1}}}]}